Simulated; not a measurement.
{"formula": "RbCaTaS4", "space_group": "P2_1/m", "property": "relaxed structure and formation energy", "method": {"name": "r²SCAN+rVV10", "program": "dft"}, "notes": ["A learned potential took the relaxation's first steps, and DFT finished it. No distortion of lower symmetry was looked for, except any that an order of spins or orbitals brings, so the crystal may be unstable against one.", "The values with spin–orbit coupling rest on a further run, with no atom moved. All the others leave it out.", "The hull is built from a list of measured and predicted phases of these elements, in the same method. Most of those were relaxed by a learned potential and then loosely by DFT, which in a few left the potential's cell as it was.", "In our tests the cohesive energies of 22 transition metals missed by 0.4 eV per atom on average, and a compound carries its elements' errors in proportion.", "A label such as S1 counts that element's sites, in the structure's order.", "The formation energy is relative to bcc Rb, fcc Ca, bcc Ta and orthorhombic S₈.", "Our list of phases has no other structure of this formula, so none was compared.", "The gap in r²SCAN+rVV10 is typically 20 to 30% too narrow, by our tests."], "structure": {"cell": {"a": 6.726, "b": 6.86, "c": 8.948, "beta": 107.96}, "sites": [["Rb", "2e", 0.2367, 0.25, 0.4389], ["Ca", "2e", 0.2757, 0.25, 0.9504], ["Ta", "2e", 0.7232, 0.25, 0.8264], ["S", "2e", 0.9228, 0.25, 0.6633], ["S", "2e", 0.9312, 0.25, 0.0772], ["S", "4f", 0.5012, 0.0067, 0.2131]], "relaxed_in": "r²SCAN+rVV10", "before_relaxation": {"source": "a calculated one from the Alexandria database", "space_group": "P2_1/m", "cell": {"a": 6.833, "b": 7.025, "c": 9.138, "beta": 107.18}, "sites": [["Rb", "2e", 0.2348, 0.25, 0.4376], ["Ca", "2e", 0.2802, 0.25, 0.9521], ["Ta", "2e", 0.7318, 0.25, 0.8322], ["S", "2e", 0.9337, 0.25, 0.6728], ["S", "2e", 0.9359, 0.25, 0.0767], ["S", "4f", 0.4898, 0.003, 0.2065]]}}, "values": {"formation_energy_eV_per_atom": -1.628, "energy_above_hull_meV_per_atom": 32, "cohesive_energy_eV_per_atom": 5.01, "band_gap_eV": 2.74, "gap_is_direct": false, "least_direct_gap_eV": 2.8, "density_g_per_cm3": 3.68, "volume_Å3_per_atom": 28.06, "magnetic_order": "none", "formation_energy_with_spin_orbit_eV_per_atom": -1.627, "band_gap_with_spin_orbit_eV": 2.74, "least_direct_gap_with_spin_orbit_eV": 2.8, "dimensions_of_bonding": 3, "is_polar": false, "nearest_neighbours_Å": {"Ta–S": 2.25, "Ca–S": 2.88, "Rb–S": 3.25}, "neighbours": {"Rb": "8 S at 3.25 to 3.63 Å", "Ca": "8 S (6 at 2.88 to 2.97 and 2 at 3.68 Å) and 2 Ta at 3.51 and 3.54 Å [1 more S at 4.20 Å]", "Ta": "4 S (1 at 2.25 and 3 at 2.27 Å) [TaS₄ tetrahedron, angles 101 to 113°]", "S1": "1 Ta at 2.27 Å, 1 Ca at 2.91 Å and 3 Rb (1 at 3.33 and 2 at 3.63 Å)", "S2": "1 Ta at 2.25 Å, 3 Ca (1 at 2.88 and 2 at 3.68 Å) and 1 Rb at 3.25 Å", "S3": "1 Ta at 2.27 Å, 2 Ca at 2.90 and 2.97 Å and 2 Rb at 3.50 and 3.54 Å"}, "shortest_distances_of_other_pairs_Å": {"Rb–Ta": 3.97}, "lowest_mixture_of_other_formulas": [{"formula": "RbTaS3", "space_group": "Pnma", "share_of_atoms": 0.714, "formation_energy_eV_per_atom": -1.33, "structure_is_by_analogy": true}, {"formula": "CaS", "space_group": "Fm-3m", "share_of_atoms": 0.286, "formation_energy_eV_per_atom": -2.485, "structure_is_from": "the Materials Project"}], "energy_above_that_mixture_meV_per_atom": 32}, "notes_on_the_results": {"notes": ["Through its 8 S, Ca shares edges with 4 Ca and 4 Ta, and corners with 2 Ca. Through its 4 S, Ta shares edges with 4 Ca. That count leaves out Rb.", "No moments survive from a start with parallel spins.", "The band gap is indirect, from a point near k = (0.37, 0, 0.2) to Γ. The least direct gap lies at a point near k = (0.14, 0, 0.04). Here k is in the reciprocal axes of the conventional cell."], "on_the_method": {"known_error": "On compounds with a large volume per atom in our tests, it missed measured formation enthalpies by 0.06 eV per atom and volumes by 1.7% on average. Its competing phases and elements may have used any of our builds. Put on one zero, their energies agreed within 0.13 meV per atom in nine of ten, but about one magnetic run in fifty ended in another state."}}, "run_times": {"relaxation_and_ground_state": ["The learned potential PET-MAD, first guess at the structure, which DFT may not use (14 atoms): 16 s on 4 vCPUs (AMD EPYC).", "r²SCAN+rVV10 single point, 2 runs (14 atoms): 8 s (3×3×3 k-mesh) and 15 s (24 k-points, spin-polarised) on 4 vCPUs (Intel Xeon).", "r²SCAN+rVV10 single point (14 atoms, 96 k-points): 8 s on 16 vCPUs (Intel Xeon).", "r²SCAN+rVV10 relaxation (14 atoms, 24 k-points, 6 steps): 9 s on 16 vCPUs (Intel Xeon).", "r²SCAN+rVV10 single point with band energies, 3 runs (14 atoms, 24 k-points): from 7 s (bands at 20 k-points) to 13 s (bands at 85 k-points) on 16 vCPUs (Intel Xeon), summing to 31 s.", "r²SCAN+rVV10+SOC single point with band energies (14 atoms, 3×3×3 k-mesh, bands at 15 k-points): 14 s on 16 vCPUs (Intel Xeon).", "Together these used 19 vCPU-minutes."]}}